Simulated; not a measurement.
{"formula": "Cu2GaAlO4", "space_group": "P-3m1", "property": "point defect", "of": {"defect": "Cu vacancy"}, "method": {"name": "DD-RSH-CAM supercell at one k-point, with the atoms held where r²SCAN left them after a search in PBEsol, and corrected for its size", "program": "VASP 6.6.1, with our DFT code for the band gap and the permittivities, and pydefect 0.10.1 for the correction"}, "notes": ["Charges from +1 to −1 were calculated, in a supercell of 96 atoms whose images lie 10.1 Å apart. There, at one mean-value k-point, away from Γ, VASP relaxed nine defect structures with PBEsol, and then, with r²SCAN, the best at each charge that the defect held. A relaxation stops, often at its first step in the second functional, once it is predicted to gain under 4 meV more in the first or 8 meV in the second, and that gain is counted. One that runs out of steps may have up to 50 meV left. The size correction (after Kumagai and Oba) uses a static permittivity of 6.8 to 10.7 by axis.", "The remaining notes are on the crystal's structure and ground state.", "r²SCAN binds monovalent Cu in oxides too weakly against divalent Cu and the metal, by about 0.1 eV for each Cu atom in our test against measurement. So it makes Cu₂O unstable against CuO and Cu, though the real one is stable.", "r²SCAN puts Cu's and Ag's filled d levels too high, so such a compound's gap is typically 0.8 to 1.5 eV too narrow, and can close."], "caution": "Some of these results are doubtful; see the notes after them.", "structure": {"cell": {"a": 2.905, "c": 11.375}, "sites": [["Cu", "2d", "1/3", "2/3", 0.2534], ["Ga", "1a", 0, 0, 0], ["Al", "1b", 0, 0, 0.5], ["O", "2d", "1/3", "2/3", 0.0905], ["O", "2d", "1/3", "2/3", 0.4167]], "relaxed_in": "r²SCAN", "starting_structure": "a calculated one from the Open Quantum Materials Database"}, "values": {"stable_charges": null, "transition_levels": null}, "ground_state": {"method": "r²SCAN", "program": "our DFT code", "energy_above_hull_meV_per_atom": 10, "magnetic_order": "none"}, "notes_on_the_results": {"notes": ["VASP then ran DD-RSH-CAM on three of the defect's structures and on the perfect cell, with the atoms held. Those are the states that were stable in r²SCAN or might become so, and the hybrid hasn't tested any other charge. The valence-band top is the perfect cell's highest level, moved by r²SCAN's step from its k-point to the true top, and the gap of 3.7 eV is DD-RSH-CAM's by our DFT code. DD-RSH-CAM's share of exact exchange falls from 100% at short range to 19% at long range, which is the inverse of the crystal's electronic permittivity, and is half way between at 0.3 Å. In our tests DD-RSH-CAM gives Cu₂O its measured gap, but makes those of CuCl, CuBr and CuI 0.5 to 0.8 eV too wide.", "Its levels in DD-RSH-CAM aren't settled, since not every run finished soundly.", "Counting from the valence-band top, the study from r²SCAN's energies, in HSE06's gap of 2.9 eV, has (0/−1) at 0.16 eV. That puts (0/−1) 2.73 eV below HSE06's conduction-band bottom.", "These further numbers aren't settled. By DD-RSH-CAM's own states, at 0 and −1, (0/−1) lies 1.77 eV above the valence-band top."], "on_the_method": {"known_error": "This sort of defect wasn't checked systematically, but donors' levels deeper than 0.1 eV were 0.4 eV from measured ones on average, and anion vacancies' 0.2 eV."}}, "run_times": {"this_property": ["Our DFT code, r²SCAN DFPT permittivity and Born charges with their ground state (8 atoms, 225 k-points, further k-points of its own for the field's response): 12 s on 16 vCPUs (AMD EPYC).", "Our DFT code, RPA@r²SCAN dielectric matrix at one q-point with its ground state (8 atoms, 9 k-points, 746 empty bands, 150 eV screening cutoff): 8 s on 4 vCPUs (AMD EPYC).", "Our DFT code, DD-RSH-CAM single point (8 atoms, 128 k-points): 19 s on 16 vCPUs (AMD EPYC).", "Our DFT code, DD-RSH-CAM's screened stand-in single point with band energies (8 atoms, 128 k-points, bands at 3 k-points): 41 s on 16 vCPUs (AMD EPYC).", "Our DFT code, r²SCAN single point (8 atoms, 128 k-points): 5 s on 4 vCPUs (AMD EPYC).", "Our DFT code, HSE06 single point with band energies (8 atoms, 128 k-points, bands at 3 k-points): 24 s on 16 vCPUs (AMD EPYC).", "Our DFT code, r²SCAN single point with band energies (8 atoms, 300 k-points, bands at 4 k-points): 7 s on 4 vCPUs (AMD EPYC).", "Our DFT code, r²SCAN DFPT Γ-point phonons, permittivity and Born charges with their ground state (8 atoms, 225 k-points, further k-points of its own for the field's response): 20 s on 16 vCPUs (AMD EPYC).", "pydefect, finite-size charge corrections, 11 runs: 2 to 3 s each on 4 vCPUs (AMD EPYC), summing to 30 s.", "Its runs, timed or not, include those on the perfect crystal, and the semilocal search for the defect's structures."]}}